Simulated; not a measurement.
{"formula": "Mo5Ge3", "space_group": "P6_3/mcm", "property": "relaxed structure and ground state", "method": {"name": "PBE", "program": "dft", "in_general": "The crystal is relaxed with density functional theory in a plane-wave PAW code, using PBE, a GGA functional, with spin. DFT starts from a learned potential's guess (PET-MAD or PET-OMat) where that lies near the starting structure, and from the starting structure too where the guess goes far. A few collinear magnetic orders are tried wherever a moment survives, and the relaxation keeps the starting symmetry unless such an order lowers it. All this is at 0 K, for perfectly ordered crystals, without zero-point energy, spin–orbit coupling, a Hubbard U or long-range dispersion forces."}, "structure": {"cell": {"a": 7.452, "c": 5.143}, "sites": [["Mo", "4d", "1/3", "2/3", 0], ["Mo", "6g", 0.2309, 0, 0.25], ["Ge", "6g", 0.6057, 0, 0.25]], "relaxed_in": "PBE", "starting_structure": "a calculated one from the Materials Project", "before_relaxation": {"space_group": "P6_3/mcm", "cell": {"a": 7.478, "c": 5.129}, "sites": [["Mo", "4d", "1/3", "2/3", 0], ["Mo", "6g", 0.2328, 0, 0.25], ["Ge", "6g", 0.6074, 0, 0.25]]}}, "values": {"volume_Å3_per_atom": 15.46, "density_g_per_cm3": 9.37, "formation_energy_eV_per_atom": -0.01, "band_gap_eV": 0.0, "magnetic_order": "none"}, "notes_on_the_results": {"notes": ["Relaxed Mo₅Ge₃: space group P6_3/mcm, 16 atoms in the primitive cell, 15.46 Å³ per atom, 9.37 g/cm³", "Neighbours: Mo1 has 8 Mo (2 at 2.57 and 6 at 3.21 Å) and 6 Ge at 2.63 Å. Mo2 has 5 Ge (2 at 2.56, 1 at 2.79 and 2 at 2.85 Å) and 10 Mo (2 at 2.98, 4 at 3.09 and 4 at 3.21 Å). Ge has 9 Mo at 2.56 to 2.85 Å and 2 Ge at 3.02 Å.", "Formation energy: −0.010 eV per atom, from bcc Mo (space group Im-3m) and Ge (space group Fd-3m).", "Magnetism: no moments. No lower state came from starting with parallel or opposed spins.", "Band gap (PBE): none, so it is a metal. The density of states at the Fermi level, averaged over about 0.1 eV, is 0.96 per eV per atom."]}, "run_times": {"this_calculation": ["The learned potential PET-MAD, first guess at the structure, which DFT may not use (16 atoms): 16 s on 4 vCPUs (Intel Xeon).", "PBE single point, 14 runs (16 atoms): from 8 s (45 k-points, spin-polarised) to 45 s (175 k-points, spin-polarised, light settings) on 4 vCPUs, summing to 4.6 min.", "PBE single point, 5 runs (spin-polarised, light settings): from 13 s (16 atoms, 175 k-points) to 30 s (32 atoms, 126 k-points) on 16 vCPUs, summing to 91 s.", "PBE relaxation (16 atoms, 200 k-points, 5 steps): 14 s on 4 vCPUs (AMD EPYC).", "PBE single point with band energies (16 atoms, 216 k-points, bands at 104 k-points): 10 s on 16 vCPUs (Intel Xeon).", "Together these used 47 vCPU-minutes."]}}